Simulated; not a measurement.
{"property": "binding of a point defect to a dislocation", "host": "AlAs", "host_structure": "zinc-blende", "dislocation": "30° Shockley partial", "burgers_vector": "1/6⟨112⟩, 2.32 Å long", "line": "⟨110⟩", "glide_plane": "{111}", "core": "As core", "form": "glide set, with its core atoms paired along the line", "defect": "Fe in place of Al", "series": ["Substitutes for Al, and its vacancy, at the 30° Shockley partial (As core) in AlAs, by defect", "Fe in place of Al at the dislocations of AlAs, by dislocation"], "definition": "The defect's energy in the perfect crystal less that at its best place found at the core, each over the same cell without it, so that a positive value means attraction. The defect is defined by the atoms added and removed, and may take any shape. The main value has the Fermi level at the middle of each method's own gap, and on each side the charge that HSE06 makes stable there, among those found. The cores' own bands keep their filling.", "cell": "A periodic cell of 576 atoms, 16.1 Å long along the line, has two straight dislocations of opposite sign, joined by a ribbon of intrinsic stacking fault. Each lies 19 Å from the nearest other, and the cell was strained to cancel its mean stress, except along the line. The two cores are chemically unlike, and can carry opposite charges, which shifts each one's electrostatic potential. One dislocation takes the defect.", "method": "Plane-wave PAW DFT in our DFT code, at 0 K, with no vibrations or spin–orbit coupling. Every run has a cutoff of 330 eV (the middle of its fade, and below the program's default for many elements), with our DFT code's larger frozen core for As, and Gaussian smearing of 0.01 eV. r²SCAN relaxed the structures, at its own lattice. The values in HSE06 and a dielectric-dependent r²SCAN hybrid (12.1% exact exchange, which is 1/ε∞ in r²SCAN) are single points on those. Each supercell's energy follows our DFT code's search for lower electronic states, magnetic ones included. The reference is a perfect supercell of 576 atoms with the same length along the line. Forces are under 0.02 eV/Å, at the k-point (¼, ¼, ¼). Charged cells have Kumagai and Oba's correction, with r²SCAN's static permittivity (a mean of 10.3), and the two cells are aligned by the potential at the atoms farthest from the cores. A charge counts only where our own test finds its carriers bound to the defect, and not spread through the cell or along a core. A carrier that only a hybrid's own relaxation would trap is missed.", "search": "At the core the learned potential PET-OMat made 67 relaxations, from unlike sites and from random leaps. At each charge of the main search another learned potential relaxed 47 starts. DFT relaxed 21 structures: the lowest of those and some sites picked for their strain or bonding, and at other charges its own lowest and some with a bond opened. The perfect crystal was searched likewise, with 3 in DFT.", "known_errors": "This kind of calculation missed its small check against measurements. In Si, r²SCAN binds neutral O 44% and neutral B 90% more strongly than measured, and neutral Au 53% more weakly, though measurements average over sites. A weaker check of sites, mostly against images of nitride alloys, passed with 9 of 10: in eight cases in GaN, AlN and diamond (four from one experiment) r²SCAN puts the solute on the observed side of the core, as its size alone would, and in GaN it picks the dislocation that gathers more Al, but not the one that gathers more Mg. Binding energies in other hosts, and the charge levels, are unchecked. In 15 repeats, a cell with 1.8 times the atoms changed r²SCAN's binding by 0.025 eV (3%) on average, and by up to 0.08 eV (20%) for a charged dopant in GaAs. In 5, a longer line changed it by 0.016 eV (1%) on average. In 29 random cases, two searches from different seeds, one twice as wide and neither with exchanges of atoms, gave main values within 0.05 eV in 25. For a vacancy and an interstitial in SiC they differed by 0.6 and 0.7 eV (19 and 66%). In 6 cases the energy at some charge differed by over 0.1 eV, so the other charges and the levels are less sure. On 67 bindings in 14 semiconductors, r²SCAN in VASP differed by 0.024 eV (2%) on average, and at most by 0.18 eV (43%), for Cu in InP. That leaves out five in which VASP ended in another spin state, and those in which it gave no value. In 58 tests of r²SCAN, PBEsol and RPBE on small cells, these settings gave forces within 0.5% of those at 600 eV with the default cores.", "doubts": ["A charged defect's binding here includes the electrostatic potential of a charged line, which depends on the distance to the other core, and in a real crystal on its screening."], "charge": {"at_the_core": -1, "in_the_perfect_crystal": -1}, "binding_energy_eV": {"r²SCAN": 0.64, "HSE06": 0.58, "dielectric-dependent r²SCAN hybrid": 0.62}, "agreement": "All find attraction. They span 0.06 eV, or 10% of their mean size.", "by_charge": {"+1": {"r²SCAN at the core": "leaves holes in a band", "r²SCAN in the perfect crystal": "leaves holes in a band"}, "0": {"r²SCAN at the core": "4 As at 2.40–2.46 Å, 5.0 μB", "r²SCAN in the perfect crystal": "4 As at 2.44 Å, 5.0 μB", "binding_eV": {"r²SCAN": 0.06, "HSE06": 0.06}}, "−1": {"r²SCAN at the core": "4 As at 2.47–2.49 Å, 4.0 μB", "r²SCAN in the perfect crystal": "4 As at 2.45 Å, 4.0 μB", "binding_eV": {"r²SCAN": 0.64, "HSE06": 0.58}}, "−2": {"r²SCAN at the core": "4 As at 2.46–2.55 Å, 5.0 μB, but not stable while the clean core is neutral, so the core itself may hold these carriers", "r²SCAN in the perfect crystal": "not calculated"}, "−3": {"r²SCAN at the core": "4 As at 2.50–2.52 Å, 4.0 μB, but not stable while the clean core is neutral, so the core itself may hold these carriers", "r²SCAN in the perfect crystal": "not calculated"}}, "charge_levels": {"about": "Transitions between the charges that count, in eV above the perfect crystal's valence edge, so with no shallow, hydrogen-like ones. HSE06 has only the charges that r²SCAN makes stable in or near its gap, at the core or in the crystal. The core's are given only within the window in which the clean core stays neutral, as judged by the clean array's bands and by opening a bond to trap two carriers.", "r²SCAN": {"crystal's_gap": 1.81, "in_the_perfect_crystal": {"0/−1": 0.98}, "window": [0.69, 1.05], "at_the_core": "none found", "binding_eV_with_the_Fermi_level_at_the_window's_ends": [0.34, 0.64]}, "HSE06": {"crystal's_gap": 2.09, "in_the_perfect_crystal": {"0/−1": 0.82}, "window": [0.68, 1.34], "at_the_core": "none found", "binding_eV_with_the_Fermi_level_at_the_window's_ends": [0.44, 0.58]}}, "by_place": {"about": "r²SCAN's binding at each unlike place that it relaxed, with the charge 0 there and in the perfect crystal. It leaves out 2 where the defect didn't hold that charge or the other dislocation changed, which may be lower.", "columns": ["x from the core's middle (Å)", "y", "the clean site's volume (% over the crystal's)", "nearest atoms", "binding (eV)"], "rows": [[-0.2, -3.3, 0.0, "4 As at 2.40–2.46 Å", 0.06], [2.0, 0.1, -0.8, "4 As at 2.42–2.46 Å", 0.05], [1.0, -6.6, -2.7, "4 As at 2.40–2.43 Å", 0.03], [-8.9, 10.0, 0.1, "4 As at 2.44–2.45 Å", 0.0, "between the dislocations"]]}, "structures_in_r²SCAN": {"about": "Of the main states. Atoms are given in Å from the guest, with z along the line, and at the core y normal to {111}. The crystal's nearest neighbours are 2.46 Å apart. A Löwdin charge depends on its basis, and suits only a comparison of the two places.", "clean_core": {"period_ang": 8.03, "in_8.03_ang_of_line": {"rings_of_3_4_5_or_7_atoms": {"5": 3}, "atoms_without_their_four_usual_neighbours": {"As bonded to 3 Al and 1 As": 2}}, "shortest_and_longest_bonds_ang": {"Al–As": [2.41, 2.55], "As–As": [2.53, 2.53]}, "least_and_greatest_bond_angle_deg": [91, 125]}, "at_the_core": {"ang_from_the_core's_middle": 1.8, "side": "level with its middle", "clean_site's_Voronoi_volume_percent_over_the_crystal's": 7.8, "clean_site's_neighbours": {"As": 4}, "electron's_potential_energy_at_the_clean_site_over_the_far_atoms'_eV": -0.46, "nearest_atoms": "4 As at 2.47–2.49 Å", "ang_off_its_site": 0.06, "host_atoms_that_moved_over_0.3_bonds": 0, "Lowdin_charge_e": 0.99, "moment_added_to_the_cell_muB": 4.0, "guest's_Hirshfeld_moment_muB": 3.41, "charge_correction_eV": 0.07, "atoms": ["Fe 0.00 0.00 0.00", "As -2.02 -0.97 1.03", "As -0.23 2.38 -0.61", "As 1.35 -0.91 1.87", "As 1.15 -0.81 -2.06", "Al -1.43 3.17 1.34", "Al 0.18 -0.05 3.81", "Al 2.09 3.23 -0.46", "Al -2.06 -3.37 0.41", "Al 3.58 -0.03 1.81", "Al 1.35 -3.25 -1.95", "Al 3.47 -0.01 -2.19", "As -0.17 2.38 3.42", "Al 1.42 -3.33 2.09", "Al 0.21 -0.01 -4.19", "As -2.03 -1.03 3.58", "Al -4.21 0.00 0.74", "Al -1.41 3.21 -2.65", "As 3.34 2.43 1.57"]}, "in_the_perfect_crystal": {"nearest_atoms": "4 As at 2.45 Å", "ang_off_its_site": 0.01, "host_atoms_that_moved_over_0.3_bonds": 0, "Lowdin_charge_e": 0.98, "moment_added_to_the_cell_muB": 4.0, "guest's_Hirshfeld_moment_muB": 3.38, "charge_correction_eV": 0.07, "atoms": ["Fe 0.00 0.00 0.00", "As 1.17 -0.82 1.99", "As -2.31 -0.80 0.00", "As -0.01 2.45 -0.01", "As 1.16 -0.82 -2.00", "Al 0.02 -0.01 3.98", "Al -2.32 -3.24 -0.01", "Al 2.28 3.27 -0.01", "Al 0.02 -0.01 -3.99", "Al -1.15 3.28 1.97", "Al 1.17 -3.25 2.01", "Al -3.48 -0.01 1.98", "Al 3.46 -0.02 2.01", "Al -3.47 -0.01 -1.99", "Al 1.17 -3.25 -2.02", "Al -1.15 3.28 -1.99", "Al 3.46 -0.02 -2.02"]}}, "run_times": ["r²SCAN relaxation of the host alone in the dipole's cell, with a search for lower electronic states, in our DFT code (576 atoms): 28 s on one H100.", "a search of a defect's sites and shapes, with the learned potential PET-OMat, 2 runs (576 atoms): 150 to 157 s each on 16 vCPUs (AMD EPYC).", "r²SCAN relaxation of the defect in the dipole's cell, with a search for lower electronic states, in our DFT code, 21 runs (576 atoms): 72 to 253 s each on one H100.", "relaxations with a learned potential, and not DFT, 8 runs (576 atoms): 3 to 9 s each on one shared H100.", "r²SCAN relaxation of the host after the guest has left, in the dipole's cell, with a search for lower electronic states, in our DFT code, 2 runs (576 atoms): 46 to 50 s each on one H100.", "HSE06 single point of the defect in the dipole's cell, with a search for lower electronic states, in our DFT code, 5 runs (576 atoms): 319 to 443 s each on one H100.", "HSE06 single point of the host alone in the dipole's cell, with a search for lower electronic states, in our DFT code (576 atoms): 48 s on one H100.", "r²SCAN relaxation of carriers that the clean core traps, in the dipole's cell, with a search for lower electronic states, in our DFT code, 2 runs (576 atoms): 32 to 42 s each on one H100.", "HSE06 single point of carriers that the clean core traps, in the dipole's cell, with a search for lower electronic states, in our DFT code (576 atoms): 60 s on one H100.", "dielectric-dependent r²SCAN hybrid single point of the defect in the dipole's cell, with a search for lower electronic states, in our DFT code (576 atoms): 312 s on one H100.", "dielectric-dependent r²SCAN hybrid single point of the host alone in the dipole's cell, with a search for lower electronic states, in our DFT code (576 atoms): 67 s on one H100.", "r²SCAN relaxation of the host alone in the perfect supercell, with a search for lower electronic states, in our DFT code (576 atoms): 24 s on one H100.", "r²SCAN relaxation of the defect in the perfect supercell, with a search for lower electronic states, in our DFT code, 3 runs (576 atoms): 72 to 103 s each on one H100.", "HSE06 single point of the defect in the perfect supercell, with a search for lower electronic states, in our DFT code, 2 runs (576 atoms): 329 to 504 s each on one H100.", "HSE06 single point of the host alone in the perfect supercell, with a search for lower electronic states, in our DFT code (576 atoms): 50 s on one H100.", "dielectric-dependent r²SCAN hybrid single point of the defect in the perfect supercell, with a search for lower electronic states, in our DFT code (576 atoms): 382 s on one H100.", "dielectric-dependent r²SCAN hybrid single point of the host alone in the perfect supercell, with a search for lower electronic states, in our DFT code (576 atoms): 72 s on one H100."]}